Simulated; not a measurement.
{"formula": "Sr2Pd3Ge5", "space_group": "Ibam", "property": "orbital make-up of the electronic states", "method": {"name": "r²SCAN, with Löwdin's projections of the states", "program": "our DFT code", "known_error": "In our tests on 61 crystals, our DFT code and VASP agreed within 0.05 eV on a centre and 1 point on a share nine times in ten, but another choice of orbitals often changes a share by 10 to 60% of itself, and typically moves a centre by 0.1 eV, or by 0.3 for an early metal's d and 0.7 for a metal's p."}, "notes": ["Our DFT code projects the states on free atoms' orbitals, made orthogonal by Löwdin's method, and our own script averages over energy, so counts and shares are approximate.", "A shell's centre is the mean energy of the middle 80% of its filled states, over all its element's atoms, and its marks are the means around their 10% and 90% points. Its count includes its share of the bonds, so a formally empty shell has one too.", "Energies are from the Fermi level, and states are counted down to −12 eV, or −17 for Ge 4s and Ge 4p. A shell may have gaps between its marks, so its centre is a mean and needn't be a level. Weight in a distant band can pull a mark far out, and the centre too.", "Densities of states are of both spins, and are converged to about 5%, except beside narrow peaks and in dips. Those at the Fermi level are averaged over about 0.1 eV, so beside a steep edge they take in its tail.", "The rest of the states lies in shells that aren't named, such as most elements' outer s, or in no orbital, as between the atoms. Most metals' empty p shells aren't projected on, so their neighbours' counts and shares take in part of that weight.", "The empty d shell of Sr is projected on for the shares, and not for the counts.", "The d shell of Sr is wide enough to take in part of the neighbours' states, so its weight at the Fermi level can be too high."], "values": {"filled_shells": {"Pd 4d": {"electrons_per_atom": 9.3, "centre_eV": -3.61, "lower_mark_eV": -5.1, "upper_mark_eV": -2.0}, "Ge 4s": {"electrons_per_atom": 1.5, "centre_eV": -8.53, "lower_mark_eV": -11.1, "upper_mark_eV": -2.6}, "Ge 4p": {"electrons_per_atom": 2.9, "centre_eV": -3.12, "lower_mark_eV": -6.9, "upper_mark_eV": -0.6}}, "states_at_the_fermi_level_per_eV_per_atom": 0.34, "mean_states_per_eV_per_atom_in_ranges_from_the_fermi_level": {"−1.5 to 0 eV": 0.45, "−0.3 to 0 eV": 0.39, "0 to 0.3 eV": 0.36, "0 to 1.5 eV": 0.32}, "shares_at_the_fermi_level_percent": {"Ge 4p": 51, "Pd 4d": 18, "Sr 4d": 16, "Ge 4s": 8, "the rest": 6}, "states_at_the_fermi_level_per_eV_per_atom_of_its_element": {"Sr 4d": 0.28, "Pd 4d": 0.21, "Ge 4s": 0.055, "Ge 4p": 0.35}}, "structure": {"cell": {"a": 10.42, "b": 12.361, "c": 6.17}, "sites": [["Sr", "8j", 0.2354, 0.3702, 0], ["Pd", "4a", 0, 0, 0.25], ["Pd", "8j", 0.1118, 0.6365, 0], ["Ge", "4b", 0.5, 0, 0.25], ["Ge", "8g", 0, 0.2299, 0.25], ["Ge", "8j", 0.1492, 0.1084, 0]], "relaxed_in": "r²SCAN", "starting_structure": "a calculated one from the Alexandria database"}, "ground_state": {"method": "r²SCAN", "program": "our DFT code", "energy_above_hull_meV_per_atom": 2, "magnetic_order": "none"}, "notes_on_the_results": {"notes": ["Within 1.5 eV of the Fermi level the density of states, per eV and atom and averaged over about 0.1 eV, is highest (0.55) at −0.90 eV. Within 1.5 eV of the Fermi level it is lowest (0.25) at +1.05 eV."]}, "run_times": {"this_property": ["Our DFT code, r²SCAN single point with density of states, 2 runs (20 atoms, 7×7×7 k-mesh, 13×13×13 k-mesh for the density of states): 3.1 to 3.7 min each on 16 vCPUs.", "Of these, the runs added for the analysis of the shells (methods run: r²SCAN) used 60 vCPU-minutes.", "Of these, the runs added for the analysis of the Fermi level (methods run: r²SCAN) used 50 vCPU-minutes.", "A calculation may also rest on runs that weren't added for it."]}}